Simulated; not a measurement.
{"formula": "K8P2Po", "space_group": "Immm", "property": "refractive index and optical absorption", "method": {"name": "r²SCAN+rVV10 by independent particles, moved to HSE06's gap, without excitons, local fields, phonons or spin–orbit coupling", "program": "dft", "known_error": "In our tests on 54 crystals with direct gaps over 1.2 eV, it missed the refractive index measured below the gap by 3% on average, while Abbe numbers were about a quarter too high, and absorption near the edge was often only half the measured."}, "notes": ["If p, d or f levels of Po form a band edge, spin–orbit coupling mixes them, which can brighten a weak or forbidden transition, though not one that parity forbids, and can shrink the spread between polarisations.", "The onsets share the error of HSE06's gap. In our tests on 150 semiconductors to which it gave 1 to 4 eV, HSE06 missed the measured gap by 0.3 eV on average, and was up to about 1 eV too narrow in ionic ones.", "The remaining notes are on the crystal's structure and ground state.", "Nearly all the compounds of Po from which the hull is built are copies of like elements' compounds, so a missing competing phase is likelier than usual."], "caution": "Some of these results are doubtful; see the notes after them.", "values": {"refractive_index_at_long_wavelengths": 2.34, "electronic_permittivity": 5.48, "refractive_index_at_589_nm": 2.59, "refractive_index_at_589_nm_by_polarisation": {"along a": 2.58, "along b": 2.52, "along c": 2.7}, "birefringence_at_long_wavelengths": 0.051, "birefringence_at_589_nm": 0.186, "abbe_number": null, "onset_of_direct_absorption_at_1_per_μm_eV": 1.29, "onset_above_band_gap_eV": 0.25, "onset_of_direct_absorption_at_10_per_μm_eV": 2.18, "direct_absorption_at_589_nm_per_μm": 9.0, "efficiency_of_an_ideal_solar_cell_0.5_μm_thick_by_direct_absorption_percent": 26.7}, "structure": {"cell": {"a": 5.444, "b": 8.374, "c": 16.658}, "sites": [["K", "4g", 0, 0.304, 0], ["K", "4i", 0, 0, 0.1691], ["K", "8l", 0, 0.2223, 0.3361], ["P", "4j", 0.5, 0, 0.3177], ["Po", "2b", 0, 0.5, 0.5]], "relaxed_in": "r²SCAN+rVV10", "starting_structure": "a guess, made by putting other elements into another crystal's structure, with its cell estimated from like compounds, by learned potentials and a fit to DFT's volumes"}, "ground_state": {"method": "r²SCAN+rVV10", "program": "dft", "energy_above_hull_meV_per_atom": 9, "magnetic_order": "none"}, "notes_on_the_results": {"notes": ["Every transition is moved up by 0.26 eV, which makes the least direct gap 1.09 eV, as in HSE06. The band gap in HSE06 is 1.04 eV, and without phonons nothing is absorbed between the two.", "The transition across r²SCAN+rVV10's least direct gap, at Γ, is weak: its Kane energy 2|p|²/m is 0.78 eV, as a mean over polarisations (2.4 along a, 0.00 along b and 0.00 along c). That is summed over the 2 transitions within about 0.03 eV of the lowest. The first transition at that point whose mean Kane energy is 1 eV or more lies 0.25 eV higher.", "Some polarisation reaches 1 per μm at 1.14 eV, and at 1.39 eV all of them do, a spread of 0.25 eV. By axis, it is first reached at 1.14 eV along a, 1.33 eV along b and 1.39 eV along c.", "Up to 8 eV, the mean ε₂, smoothed by 0.1 eV, has peaks of 6.8 at 4.2 eV and 4.3 at 5.7 eV.", "Light of 589 nm lies above the direct gap, so the index there is the real part of a complex one, which we haven't tested and which can change fast with the wavelength. The mean index rises by 0.0514 from 656 to 486 nm, for an Abbe number of 31.1, which doesn't count, since the crystal absorbs at or near those wavelengths.", "Sunlight (AM1.5G) offers 46.0 mA/cm² above the band gap of 1.04 eV, of which a film 500 nm thick on a mirror, with no reflection at its front, absorbs 38.8. With only the radiative loss of a perfect absorber with that gap, a film's efficiency would be 26.7%.", "The remaining notes are on the crystal's structure and ground state.", "Spin–orbit coupling narrows the gap in r²SCAN+rVV10 little, if at all. In our tests on such compounds of Pb, Bi or Po, that gap was typically 20 to 30% narrower than HSE06's, which may itself be too wide."]}, "run_times": {"this_property": ["HSE06 single point with band energies (11 atoms, 48 k-points, bands at 3 k-points): 47 s on 16 vCPUs (Intel Xeon).", "r²SCAN+rVV10 single point with independent-particle optics, 2 runs (11 atoms, 120 k-points): 66 s (1 k-point for the optics, 19 empty bands) and 15 min (66 empty bands, k·p interpolation between the k-points) on 4 vCPUs (Intel Xeon).", "Together these used 78 vCPU-minutes."]}}